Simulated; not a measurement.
{"formula": "SrBi2Ta2O9", "space_group": "Aea2", "property": "lattice thermal conductivity", "of": {"temperature_K": 300}, "method": {"name": "harmonic phonons by finite displacements in r²SCAN", "program": "Our DFT code for the forces and phonopy 4.13 for the interpolation, with our own scripts for the force constants and sums", "known_error": "In our tests of r²SCAN, 11 of 136 crystals with a measured structure had an imaginary mode, and in 7 crystals whose lowest mode was at 20i to 73i cm⁻¹, VASP's lay within 9 cm⁻¹ of it."}, "notes": ["Wavevectors q are in the reciprocal axes of the conventional cell. After ≡ comes the shortest equivalent one.", "The vibrations are calculated without spin–orbit coupling, which can shift them with such heavy atoms."], "caution": "Some of these results are doubtful; see the notes after them.", "values": {"conductivity_W_per_m_K": null}, "structure": {"cell": {"a": 5.554, "b": 25.159, "c": 5.585}, "sites": [["Sr", "4a", 0, 0, 0], ["Bi", "8b", 0.0064, 0.2003, 0.1081], ["Ta", "8b", 0.0004, 0.0833, 0.5016], ["O", "4a", 0, 0, 0.4866], ["O", "8b", 0.0113, 0.158, 0.477], ["O", "8b", 0.2385, 0.424, 0.7305], ["O", "8b", 0.2406, 0.0744, 0.7507], ["O", "8b", 0.2455, 0.2501, 0.8035]], "relaxed_in": "r²SCAN", "starting_structure": "a calculated one from the Alexandria database"}, "ground_state": {"method": "r²SCAN", "program": "our DFT code", "energy_above_hull_meV_per_atom": 5, "magnetic_order": "none"}, "notes_on_the_results": {"notes": ["No conductivity was calculated, since the Boltzmann equation needs every phonon to be real.", "There are imaginary modes at 2 of the 6 wavevectors that were calculated. The lowest calculated mode is 66i cm⁻¹ at the zone-boundary point q = (0, 0, 1) ≡ (0, 1, 0). It has 68% of its kinetic energy on O and 31% on Bi. O moves furthest. So the crystal would distort at 0 K, unless zero-point motion prevents it. Heat can make such a structure stable, which harmonic phonons can't show.", "The remaining notes are on the crystal's structure and ground state.", "The crystal lies 5 meV per atom above another structure of this formula, a measured one (COD 1525918) in space group Cmc2_1.", "Without spin–orbit coupling, a wide gap in r²SCAN of an oxide of Bi is typically within about 10% of the measured edge of absorption."]}, "run_times": {"this_property": ["Our DFT code, r²SCAN single point (28 atoms, 72 k-points): 69 s on 4 vCPUs (AMD EPYC).", "Our DFT code, r²SCAN single point, 193 runs: from 23 s (28 atoms, 72 k-points) to 2.5 min (56 atoms, 36 k-points) on 16 vCPUs (AMD EPYC), summing to 3.6 h.", "Our DFT code, r²SCAN DFPT permittivity and Born charges with their ground state (28 atoms, 48 k-points, further k-points of its own for the field's response): 52 s on 16 vCPUs (AMD EPYC).", "phonopy, phonon spectrum and thermal properties from given force constants (28 atoms): 8 s on 4 vCPUs (AMD EPYC).", "phonopy, phonon density of states from given force constants (28 atoms): 3 s on 4 vCPUs (AMD EPYC).", "Together these used 59 vCPU-hours."]}}